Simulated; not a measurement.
{"formula": "YVFe10Co", "space_group": "Imm2", "property": "magnetocrystalline anisotropy and orbital moments", "method": {"name": "r²SCAN with spin–orbit coupling, in the projected form, by second variation, summed by tetrahedra, without the spins' canting", "program": "dft", "known_error": "On 20 ferromagnetic metals in our tests, given their measured structures and orders, it had the measured easy direction for 16 and the anisotropy constant within a factor of two for 10, but another order can reverse its sign. r²SCAN has no unique form for spins that can tilt. On 60 random magnets with small cells, in the DFT code but with smearing, older PAW data and coarser k-meshes, the spin–orbit part in its multicollinear form, which we trust less, differed from the projected form's by a median of 21%, and had the other sign for 6."}, "notes": ["The anisotropy field is 2K/M, the magnetic hardness is √(K/μ₀M²), and the bound on the energy product is for a coercivity as large as that field.", "The anisotropy is for 0 K, and includes the dipolar energy. We haven't tested the orbital moments against measurements.", "The remaining notes are on the crystal's structure and ground state.", "r²SCAN puts the magnetic metals Cr, Fe and Co too low in energy beside many of their compounds, so one that has been made can seem unstable, most of all where that element is among its competing phases.", "r²SCAN can give a metal moments that are too large, or that the real one lacks, and can choose the wrong order."], "structure": {"cell": {"a": 4.81, "b": 8.322, "c": 8.576}, "sites": [["Y", "2a", 0, 0, 0], ["V", "2a", 0, 0, 0.3706], ["Fe", "2a", 0, 0, 0.6422], ["Fe", "2b", 0, 0.5, 0.7361], ["Fe", "4d", 0, 0.294, 0.5081], ["Fe", "4d", 0, 0.3565, 0.0069], ["Fe", "8e", 0.2509, 0.2532, 0.2551], ["Co", "2b", 0, 0.5, 0.2727]], "relaxed_in": "r²SCAN", "starting_structure": "a calculated one, made by putting other elements into a structure from the Materials Project or the Crystallography Open Database and relaxing it with the learned potential PET-OMat"}, "values": {"anisotropy_constant_MJ_per_m3": 0.62, "anisotropy_energy_meV_per_magnetic_atom": 0.055, "easy_axis": "a", "hard_axis": "b", "direction_is_clear_of_the_k_point_error": true, "anisotropy_field_T": 0.94, "magnetic_hardness_parameter": 0.53, "bound_on_the_energy_product_kJ_per_m3": 538, "spin_magnetisation_T": 1.64, "orbital_moments_μB": {"spins along a": {"Y": -0.006, "V": -0.03, "Fe1": 0.05, "Fe2": 0.051, "Fe3": 0.045, "Fe4": 0.058, "Fe5": 0.039, "Co": 0.08}, "spins along c": {"Y": -0.007, "V": -0.03, "Fe1": 0.047, "Fe2": 0.044, "Fe3": 0.045, "Fe4": 0.05, "Fe5": 0.043, "Co": 0.068}}}, "ground_state": {"method": "r²SCAN", "program": "dft", "energy_above_hull_meV_per_atom": 38, "magnetic_order": "ferrimagnetic"}, "notes_on_the_results": {"notes": ["In the calculated order, spins are opposed in all of the Fe1–V pairs at 2.33 Å and in none of the Co–Fe5 pairs at 2.39 Å. An element's sites are numbered as they come in the structure. The real crystal's pattern can be another.", "Spin–orbit coupling is added to the collinear state by second variation. In r²SCAN the spin moments within atomic spheres are Y −0.36, V −1.91, Fe1 2.77, Fe2 2.63, Fe3 2.85, Fe4 2.89, Fe5 2.62, Co 1.85 μB. The magnetic atoms are taken to be those of V, Fe1, Fe2, Fe3, Fe4, Fe5 and Co.", "The easiest direction is a. Spins along c cost 0.055 meV per magnetic atom more, and along b, the hardest, 0.058. The barrier between the first two is K = 0.62 MJ/m³, to within about 0.03 from the k-points and how they are summed.", "In meV per magnetic atom, the energy along c less that along a is made of +0.058 from spin–orbit coupling in second variation with smearing, +0.006 from removing the smearing and −0.009 from the dipolar fields between the atoms (without a sample's shape). Half the change in each element's spin–orbit energy is Y +0.000, V −0.002, Fe +0.036, Co +0.023. That splits what two elements cause together equally between them, and would add up to the first part if second order were exact.", "Orbital moments are means over a site's atoms, projected on orthogonalised (Löwdin) atomic orbitals, in second variation, and positive where parallel to the atom's spin.", "The dipolar part is summed over the spin density of the run without spin–orbit coupling. It leaves out each atom's field on itself, taking an atom to be all the points that lie nearest to it.", "In its projected form, r²SCAN sees the spin density only along the direction that is being tested, so a tilt of the spins away from that direction has no exchange field. Symmetry lets the spins cant when they lie along some of these directions. The projected form leaves out the energy of that canting, which can exceed the whole anisotropy, and reverse its sign.", "The finest k-mesh has 2,880 points. The directions' energies are summed on it by tetrahedra, which have no smearing but converge more slowly with the k-mesh. The density, the spin and orbital moments and the elements' shares have a Gaussian smearing of 0.1 eV. The PAW data and the cutoff, of 561 eV, are the defaults of the DFT code."]}, "run_times": {"this_property": ["r²SCAN single point (13 atoms, 360 k-points, spin-polarised): 59 s on 8 vCPUs (Intel Xeon).", "NumPy and SciPy, dipolar sum over the spin density: 5 s on 8 vCPUs (Intel Xeon).", "r²SCAN single point with force-theorem magnetic anisotropy, continued from the converged state (13 atoms, 360 k-points, 2,880-point k-mesh for the non-self-consistent bands, spin-polarised): 10 min on 8 vCPUs (Intel Xeon).", "Together these used 91 vCPU-minutes."]}}